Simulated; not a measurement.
{"formula": "CaGeBr4", "space_group": "C2/m", "property": "orbital make-up of the electronic states", "method": {"name": "r²SCAN+rVV10, with Löwdin's projections of the states", "program": "our DFT code", "known_error": "In our tests on 61 crystals, our DFT code and VASP agreed within 0.05 eV on a centre and 1 point on a share nine times in ten, but another choice of orbitals often changes a share by 10 to 60% of itself, and typically moves a centre by 0.1 eV, or by 0.3 for an early metal's d and 0.7 for a metal's p."}, "notes": ["Our DFT code projects the states on free atoms' orbitals, made orthogonal by Löwdin's method, and our own script averages over energy, so counts and shares are approximate.", "A shell's centre is the mean energy of the middle 80% of its filled states, over all its element's atoms, and its marks are the means around their 10% and 90% points. Its count includes its share of the bonds, so a formally empty shell has one too.", "Energies are from the valence-band top, and states are counted down to −17 eV. A shell may have gaps between its marks, so its centre is a mean and needn't be a level. Weight in a distant band can pull a mark far out, and the centre too.", "The shares of the highest filled and the lowest empty state are means over any states that are degenerate with them. Those within 0.3 eV can differ, since a flatter band nearby can outweigh that state.", "The rest of the states lies in shells that aren't named, such as most elements' outer s, or in no orbital, as between the atoms. Most metals' empty p shells aren't projected on, so their neighbours' counts and shares take in part of that weight.", "The empty d shell of Ca is projected on for the shares, and not for the counts.", "The d shell of Ca is wide enough to take in part of the neighbours' states, so its weight in the filled states can be too high.", "These states are calculated without spin–orbit coupling, which would split Br 4p.", "The remaining notes are on the crystal's structure and ground state.", "The gap of a halide in r²SCAN+rVV10 is typically 25 to 35% too narrow, by our tests."], "values": {"filled_shells": {"Ge 4s": {"electrons_per_atom": 2.0, "centre_eV": -6.05, "lower_mark_eV": -8.5, "upper_mark_eV": -0.3}, "Ge 4p": {"electrons_per_atom": 1.6, "centre_eV": null, "lower_mark_eV": null, "upper_mark_eV": -2.3}, "Br 4p": {"electrons_per_atom": 5.5, "centre_eV": -2.16, "lower_mark_eV": -3.5, "upper_mark_eV": -1.1}}, "shares_within_0.3_eV_of_the_valence_band_top_percent": {"Br 4p": 72, "Ge 4s": 24, "Ca 3d": 2, "the rest": 1}, "shares_within_0.3_eV_of_the_conduction_band_bottom_percent": {"Ge 4p": 76, "Br 4p": 12, "Ca 3d": 1, "the rest": 11}, "shares_of_the_highest_filled_state_percent": {"Br 4p": 74, "Ge 4s": 24, "Ca 3d": 1, "the rest": 1}, "shares_of_the_lowest_empty_state_percent": {"Ge 4p": 79, "Br 4p": 10, "the rest": 12}}, "structure": {"cell": {"a": 14.442, "b": 4.105, "c": 7.143, "beta": 119.76}, "sites": [["Ca", "2a", 0, 0, 0], ["Ge", "2d", 0, 0.5, 0.5], ["Br", "4i", 0.1259, 0, 0.4657], ["Br", "4i", 0.3742, 0, 0.0482]], "relaxed_in": "r²SCAN+rVV10", "starting_structure": "a calculated one from the Open Quantum Materials Database"}, "ground_state": {"method": "r²SCAN+rVV10", "program": "our DFT code", "energy_above_hull_meV_per_atom": 10, "magnetic_order": "none"}, "notes_on_the_results": {"notes": ["Part of Ge 4p lies far down, among the s bands, which pull its lower mark down to −13.4 eV, and can pull its centre too, which comes out at −4.12 eV, so neither is given as a value."]}, "run_times": {"this_property": ["Our DFT code, r²SCAN+rVV10 single point with density of states, 2 runs (6 atoms, 196 k-points, 1,764-point k-mesh for the density of states): 14 to 28 s each on 16 vCPUs.", "Of these, the runs added for the analysis of the shells (methods run: r²SCAN+rVV10) used 3.7 vCPU-minutes.", "Of these, the runs added for the analysis of the band edges (methods run: r²SCAN+rVV10) used 7.5 vCPU-minutes.", "A calculation may also rest on runs that weren't added for it."]}}